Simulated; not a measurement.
{"formula": "Cu2MgSiS4", "space_group": "Pmn2_1", "property": "point defect", "of": {"defect": "Mg on Si's site"}, "method": {"name": "HSE06 supercell at one k-point, with the atoms held where r²SCAN left them after a search in PBEsol, and corrected for its size", "program": "VASP 6.6.1, with our DFT code for the band gap and the permittivities, and pydefect 0.10.1 for the correction", "known_error": "This sort of defect wasn't checked systematically, but donors' levels deeper than 0.1 eV were 0.3 eV from measured ones on average, and anion vacancies' 0.5 eV."}, "notes": ["Charges from +2 to −2 were calculated, in a supercell of 64 atoms whose images lie 11.7 Å apart. There, at one mean-value k-point, away from Γ, VASP relaxed 13 defect structures with PBEsol, and then, with r²SCAN, the best at each charge that the defect held. A relaxation stops, often at its first step in the second functional, once it is predicted to gain under 4 meV more in the first or 8 meV in the second, and that gain is counted. One that runs out of steps may have up to 50 meV left. The size correction (after Kumagai and Oba) uses a static permittivity of 7.8 to 8.3 by axis.", "Only the nearest neighbours are listed, so longer bonds may be left out.", "The remaining notes are on the crystal's structure and ground state.", "r²SCAN puts Cu's and Ag's filled d levels too high, so such a compound's gap is typically 0.6 to 1.1 eV too narrow, and can close."], "caution": "Some of these results are doubtful; see the notes after them.", "values": {"host_band_gap_eV": 3.06, "stable_charges": [0, -1, -2], "transition_levels": [{"charges": "0/-1", "above_valence_band_eV": null, "below_conduction_band_eV": null}, {"charges": "-1/-2", "above_valence_band_eV": null, "below_conduction_band_eV": null}]}, "structure": {"cell": {"a": 7.543, "b": 6.406, "c": 6.17}, "sites": [["Cu", "4b", 0.2479, 0.1766, 0], ["Mg", "2a", 0, 0.3439, 0.4897], ["Si", "2a", 0, 0.678, 0.9919], ["S", "2a", 0, 0.3587, 0.889], ["S", "2a", 0, 0.6953, 0.3389], ["S", "4b", 0.2284, 0.8379, 0.8691]], "relaxed_in": "r²SCAN", "starting_structure": "a measured one from the Crystallography Open Database"}, "ground_state": {"method": "r²SCAN", "program": "our DFT code", "energy_above_hull_meV_per_atom": 2, "magnetic_order": "none"}, "notes_on_the_results": {"notes": ["VASP then ran HSE06 on four of the defect's structures and on the perfect cell, with the atoms held. Those are the states that were stable in r²SCAN or might become so, and the hybrid hasn't tested any other charge. The valence-band top is the perfect cell's highest level, moved by r²SCAN's step from its k-point to the true top, and the gap of 3.1 eV is HSE06's by our DFT code.", "A carrier is widely spread in the hybrid. In so small a cell its exchange with itself and the size correction then make its level too deep, so that isn't settled. In our tests such acceptors came out 0.15 to 0.35 eV deeper than measured.", "A charge of +1 isn't counted, since its last carriers are probably the band's own, which only so small a cell holds near the defect.", "As the Fermi level rises through the gap, the defect's charge seems to go from +1 to 0, then −1, then −2. (+1/0) isn't settled, and came out 0.29 eV above the valence-band top and 2.78 eV below the conduction-band bottom. (0/−1) isn't settled, and came out 0.32 eV above the valence-band top and 2.74 eV below the conduction-band bottom. (−1/−2) isn't settled, and came out 0.85 eV above the valence-band top and 2.22 eV below the conduction-band bottom.", "Counting from the valence-band top, the study from r²SCAN's energies, in the same gap, has (0/−1) at 0.18 eV; (−1/−2) at 0.64 eV.", "At a charge of −2, it has 4 S at 2.37 Å, where Si had 4 S at 2.14 Å. At a charge of −1, with one unpaired electron and 47% of the atoms' spin on four Cu and two S, it has 4 S at 2.37 Å, where Si had 4 S at 2.14 Å. At a charge of 0, it has 4 S at 2.37 Å, where Si had 4 S at 2.14 Å. At a charge of +1, with one unpaired electron and 56% of the atoms' spin on six Cu and two S, it has 4 S at 2.38 Å, where Si had 4 S at 2.14 Å.", "At a charge of +1, 0 and −1 a carrier has a wide orbital, which in so small a cell gains up to 0.11 eV too much by exchange with itself, so it may be bound that much less.", "HSE06 often makes so wide a gap too narrow, by a few tenths of an eV or, in the widest, by over 2 eV, so levels may lie further from one edge or both than is given, and one just inside the true gap may be missed."]}, "run_times": {"this_property": ["Our DFT code, r²SCAN single point (16 atoms, 36 k-points): 9 s on 4 vCPUs (AMD EPYC).", "Our DFT code, HSE06 single point with band energies (16 atoms, 36 k-points, bands at 3 k-points): 84 s on 16 vCPUs (AMD EPYC).", "Our DFT code, r²SCAN single point with band energies (16 atoms, 64 k-points, bands at 4 k-points): 11 s on 4 vCPUs (AMD EPYC).", "Our DFT code, r²SCAN DFPT Γ-point phonons, permittivity and Born charges with their ground state (16 atoms, 54 k-points, further k-points of its own for the field's response): 63 s on 16 vCPUs (AMD EPYC).", "pydefect, finite-size charge corrections, 17 runs: 2 to 3 s each on 4 vCPUs, summing to 40 s.", "Its runs, timed or not, include those on the perfect crystal, and the semilocal search for the defect's structures."]}}